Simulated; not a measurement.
{"formula": "LiTaIrGa", "space_group": "F-43m", "property": "band gap under pressure", "method": {"name": "r²SCAN, from cells of slightly less and more volume with the shape and atoms relaxed, at 0 K", "program": "dft", "known_error": "In our tests of r²SCAN on nine mostly stiff crystals without moments, the gap's dE/d ln V was on average 1.0 eV from the measured one and its dE/dP 7 meV per GPa, though a soft crystal's error per GPa can be many times that."}, "notes": ["The slopes leave out spin–orbit coupling, which can change them.", "The remaining notes are on the crystal's structure and ground state.", "In an intermetallic compound, boride, carbide or silicide of a transition metal, the gap in r²SCAN can be too wide as well as too narrow."], "caution": "Some of these results are doubtful; see the notes after them.", "structure": {"cell": {"a": 6.117}, "sites": [["Li", "4a", 0, 0, 0], ["Ta", "4c", 0.25, 0.25, 0.25], ["Ir", "4b", 0.5, 0.5, 0.5], ["Ga", "4d", 0.75, 0.75, 0.75]], "relaxed_in": "r²SCAN", "starting_structure": "a calculated one from the Open Quantum Materials Database"}, "values": {"gap_slope_with_pressure_meV_per_GPa": -2.3, "gap_slope_with_log_volume_eV": 0.45, "least_direct_gap_slope_with_log_volume_eV": -0.99, "hydrostatic_bulk_modulus_GPa": 193}, "ground_state": {"method": "r²SCAN", "program": "dft", "energy_above_hull_meV_per_atom": 0, "band_gap_eV": 1.06, "band_gap_with_spin_orbit_eV": 1.0, "magnetic_order": "none"}, "notes_on_the_results": {"notes": ["With 2% less and more volume (steps of 0.02 in ln V), and the shape and atoms relaxed, the pressure changes by +4.04 and −3.70 GPa, which is a bulk modulus of 193 GPa.", "The r²SCAN gap changes by −10 meV when squeezed and by +8 meV when stretched, so dE/d ln V is 0.45 eV and dE/dP is −2.3 meV per GPa.", "The least direct gap changes by +19 meV when squeezed and by −21 meV when stretched, so its dE/d ln V is −0.99 eV and its dE/dP is 5.1 meV per GPa.", "A slope of under 1 eV in the volume is within the method's error, so even its sign is unsure."]}, "run_times": {"this_property": ["r²SCAN relaxation in a fixed cell, 3 runs (4 atoms, 9×9×9 k-mesh, 1 step): 6 to 8 s each on 4 vCPUs (Intel Xeon), summing to 22 s.", "r²SCAN single point with band energies, 3 runs (4 atoms, 6×6×6 k-mesh, bands at 34 k-points): 5 to 6 s each on 4 vCPUs (Intel Xeon), summing to 16 s.", "Together these used 2.5 vCPU-minutes."]}}